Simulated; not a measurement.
{"material": "amorphous B₅₃P₂₆Si₂₁ oxide", "nominal_atomic_percent": {"B": 18.5, "O": 65.1, "P": 9.08, "Si": 7.33}, "how_its_cells_were_made": "The learned potential PET-MAD-S 1.6 cooled 6 melts of about 102 atoms (starting temperature 3300 to 4100 K) at 91 to 110 K/ps, with its pressure corrected to DFT's, to 45% of their starting temperature, and then to 300 K in a few ps. VASP, in r²SCAN+rVV10 without spin, then relaxed each glass's atoms and volume at 0 K. Springs kept the hot anions from pairing. So fast a quench leaves more disorder than a real glass has, and the composition may really crystallise or unmix.", "cell": "Number 5 of 6. One cell's values scatter about the glass's.", "atoms_in_the_cell": {"B": 19, "O": 65, "P": 9, "Si": 7}, "structure": {"method": "A learned potential's quench, last relaxed in r²SCAN+rVV10 by our DFT code.", "cubic_cell_side_angstrom": 10.947, "positions_angstrom": {"B": [[8.53, 7.03, 5.92], [0.59, 4.9, 5.39], [7.16, 3.16, 7.39], [6.39, 7.3, 7.31], [1.59, 1.07, 3.02], [3.42, 5.46, 1.8], [6.83, 0.37, 10.74], [5.23, 5.03, 7.47], [1.49, 5.79, 7.38], [1.38, 5.62, 3.2], [6.76, 0.25, 4.46], [9.93, 8.8, 4.91], [3.46, 5.92, 8.6], [10.59, 1.39, 7.65], [8.82, 8.25, 0.67], [0.37, 3.71, 7.43], [7.02, 0.75, 8.34], [4.15, 3.22, 1.1], [1.67, 8.07, 2.67]], "O": [[2.57, 9.71, 6.08], [6.9, 10.41, 7.76], [5.34, 6.38, 7.2], [3.75, 0.36, 10.84], [1.03, 6.88, 2.82], [9.94, 3.33, 1.96], [8.75, 6.18, 4.79], [6.06, 8.51, 6.39], [6.99, 9.88, 3.65], [7.98, 0.57, 5.09], [7.01, 0.87, 1.02], [8.46, 4.21, 0.05], [10.8, 0.26, 8.43], [5.72, 10.8, 5.48], [5.89, 10.27, 10.55], [0.84, 2.21, 3.05], [10.13, 8.3, 1.0], [0.18, 9.39, 5.06], [4.49, 10.17, 7.54], [9.55, 2.5, 4.22], [1.02, 7.05, 10.63], [3.87, 8.86, 10.79], [2.49, 5.01, 2.69], [1.45, 1.02, 10.39], [4.86, 2.27, 1.71], [0.09, 2.57, 8.13], [0.5, 9.54, 10.33], [0.57, 4.9, 4.03], [3.87, 6.41, 9.8], [6.15, 3.29, 10.44], [0.95, 4.75, 8.1], [6.5, 7.87, 8.65], [4.01, 4.76, 8.11], [4.26, 4.55, 1.22], [6.22, 1.2, 3.6], [8.09, 3.1, 6.27], [7.51, 0.77, 9.64], [2.99, 2.72, 0.39], [9.32, 8.87, 3.64], [8.37, 7.63, 10.53], [1.12, 5.98, 6.06], [4.74, 10.07, 1.93], [5.88, 7.31, 0.27], [2.43, 6.56, 7.95], [7.21, 7.46, 3.37], [8.43, 5.48, 2.43], [2.81, 1.15, 7.0], [7.65, 6.74, 6.84], [6.12, 4.08, 7.18], [9.86, 0.77, 2.35], [6.97, 5.54, 9.62], [7.96, 8.91, 1.56], [3.55, 6.78, 1.47], [6.67, 1.79, 7.62], [2.29, 10.14, 8.53], [7.99, 3.54, 8.65], [7.32, 3.14, 2.25], [2.25, 0.75, 1.83], [2.32, 8.66, 3.71], [9.33, 8.16, 5.93], [9.95, 1.18, 6.49], [0.17, 3.79, 6.07], [6.44, 5.17, 4.05], [1.75, 0.29, 4.08], [1.48, 8.81, 1.51]], "P": [[5.85, 9.96, 6.73], [0.59, 8.28, 0.31], [7.63, 5.93, 3.73], [2.6, 1.24, 0.42], [4.63, 10.06, 0.49], [7.87, 8.84, 3.1], [7.3, 4.05, 9.91], [10.21, 2.09, 2.89], [3.01, 10.68, 7.23]], "Si": [[6.37, 1.84, 2.16], [8.8, 1.87, 5.56], [4.28, 7.27, 0.1], [8.49, 4.02, 1.66], [6.92, 7.11, 9.97], [1.02, 10.71, 9.37], [1.7, 9.75, 4.71]]}}, "density": {"method": "The volume that VASP's r²SCAN+rVV10 gave after the learned potential's quench.", "known_error": "It was 4% from the measured density (root mean square) in 45 oxide glasses and dense films.", "g_per_cm3": 2.18}, "thermal_conductivity": {"method": "Calculated by the harmonic theory of Allen and Feldman, in r²SCAN+rVV10 without spin, by our plane-wave PAW DFT code. That relaxed the cell's atoms again at its volume, to 0.003 eV/Å, and found its force constants by perturbation theory, at 500 eV and Γ. They were interpolated to 4×4×4 wavevectors, with the long-ranged forces of the Born charges. A mode's diffusivity sums its couplings to the others by the heat flux, and we gave that sum's delta function a Gaussian's standard deviation of 1.8 meV, which is four spacings of the lower half of the modes. The modes have Bose–Einstein statistics, and the structure is frozen at every temperature. Anharmonicity, the long free paths of sound waves, any electrons' heat and a film's interfaces are left out.", "known_error": "It usually reads low, and it failed its check on films. For about 55 bulk oxide glasses at room temperature, it gave a median 0.8 of the measured value, and 0.65 to 1.1 for eight in ten. About a quarter of those were measured as diffusivities, which we multiplied by our own heat capacities. For 19 oxide and nitride films the median was 0.8 too, but that range was 0.5 to 1.6, and it predicted the changes between one laboratory's films no better than assuming none. In–Zn and In–Ga–Zn oxides read 0.45 to 0.75, and no oxide of Hf or Zr could be checked. Other temperatures are nearly unchecked, and the cold values can be much lower still, as Si₃N₄'s was at 100 K.", "at_300_k_w_per_m_k": 0.717, "along_x_y_and_z_at_300_k_w_per_m_k": [0.567, 0.729, 0.855], "by_temperature_w_per_m_k": {"100 K": 0.351, "150 K": 0.482, "200 K": 0.581, "250 K": 0.657, "300 K": 0.717, "400 K": 0.806, "500 K": 0.868, "600 K": 0.91}}, "dielectric_response": {"method": "Perturbation theory in r²SCAN+rVV10 by our DFT code, on a shifted 2×2×2 mesh, with the ions' part from the harmonic modes at Γ. One soft mode can dominate that part in a cell.", "known_error": "These weren't themselves checked against measurements. In 356 oxide cells both constants were a median 2% above those of a method in VASP, whose static constant erred by about 25% against measured oxides. That one was 1.6 to 1.8 times too high for five of nine films with much La or Zr, and only 0.4 to 0.6 of the four highest measured constants, those of Nb₂O₅, SrTa₂O₆, LaLuO₃ and a bismuth borate.", "electronic_dielectric_constant": 2.22, "static_dielectric_constant": 4.1, "mean_born_charges_e": {"B": 2.36, "O": -1.53, "P": 3.46, "Si": 3.4}}, "run_times": ["r²SCAN+rVV10 relaxation, perturbation theory with a field and Allen–Feldman sums in our DFT code (100 atoms): 280 s on 16 vCPUs (AMD EPYC)."]}